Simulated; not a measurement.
{"formula": "BaTiP2S8", "space_group": "P-3", "property": "orbital make-up of the electronic states", "method": {"name": "r²SCAN, with Löwdin's projections of the states", "program": "our DFT code", "known_error": "In our tests on 61 crystals, our DFT code and VASP agreed within 0.05 eV on a centre and 1 point on a share nine times in ten, but another choice of orbitals often changes a share by 10 to 60% of itself, and typically moves a centre by 0.1 eV, or by 0.3 for an early metal's d and 0.7 for a metal's p."}, "notes": ["Our DFT code projects the states on free atoms' orbitals, made orthogonal by Löwdin's method, and our own script averages over energy, so counts and shares are approximate.", "A shell's centre is the mean energy of the middle 80% of its filled states, over all its element's atoms, and its marks are the means around their 10% and 90% points. Its count includes its share of the bonds, so a formally empty shell has one too.", "Energies are from the valence-band top, and states are counted down to −17 eV. A shell may have gaps between its marks, so its centre is a mean and needn't be a level. Weight in a distant band can pull a mark far out, and the centre too.", "The shares of the highest filled and the lowest empty state are means over any states that are degenerate with them. Those within 0.3 eV can differ, since a flatter band nearby can outweigh that state.", "The rest of the states lies in shells that aren't named, such as most elements' outer s, or in no orbital, as between the atoms. Most metals' empty p shells aren't projected on, so their neighbours' counts and shares take in part of that weight.", "The empty d shell of Ba is projected on for the shares, and not for the counts.", "The d shell of Ba is wide enough to take in part of the neighbours' states, so its weight in the filled states can be too high.", "These states are calculated without spin–orbit coupling, which would split Ba 5p."], "structure": {"cell": {"a": 5.967, "c": 8.64}, "sites": [["Ba", "1a", 0, 0, 0], ["Ti", "1b", 0, 0, 0.5], ["P", "2d", "1/3", "2/3", 0.2654], ["S", "2d", "1/3", "2/3", 0.0348], ["S", "6g", 0.0023, 0.3305, 0.3336]], "relaxed_in": "r²SCAN", "starting_structure": "a calculated one from the Alexandria database"}, "values": {"filled_shells": {"Ba 5p": {"electrons_per_atom": 6.0, "centre_eV": -12.21, "lower_mark_eV": -12.9, "upper_mark_eV": -12.0}, "Ti 3d": {"electrons_per_atom": 2.6, "centre_eV": -2.77, "lower_mark_eV": null, "upper_mark_eV": -0.7}, "P 3p": {"electrons_per_atom": 2.8, "centre_eV": null, "lower_mark_eV": null, "upper_mark_eV": -3.8}, "S 3p": {"electrons_per_atom": 4.6, "centre_eV": -2.46, "lower_mark_eV": -6.0, "upper_mark_eV": -0.5}}, "shares_within_0.3_eV_of_the_valence_band_top_percent": {"S 3p": 91, "Ti 3d": 3, "Ba 5d": 2, "P 3p": 1, "the rest": 3}, "shares_within_0.3_eV_of_the_conduction_band_bottom_percent": {"Ti 3d": 69, "S 3p": 20, "P 3p": 3, "Ba 5d": 1, "the rest": 7}, "shares_of_the_highest_filled_state_percent": {"S 3p": 97, "the rest": 3}, "shares_of_the_lowest_empty_state_percent": {"Ti 3d": 67, "S 3p": 23, "P 3p": 2, "Ba 5d": 1, "the rest": 8}}, "ground_state": {"method": "r²SCAN", "program": "our DFT code", "energy_above_hull_meV_per_atom": 80, "magnetic_order": "none"}, "notes_on_the_results": {"notes": ["Part of P 3p lies far down, among the s bands, which pull its lower mark down to −13.1 eV, and can pull its centre too, which comes out at −7.75 eV, so neither is given as a value.", "Part of Ti 3d lies far down, among the s bands, which pull its lower mark down to −7.7 eV, so that isn't given as a value.", "The highest energy at which Ba 5p holds most of the states is −11.90 eV, and the next band begins 2.90 eV above that.", "The remaining notes are on the crystal's structure and ground state.", "At its size, the gap in r²SCAN is typically 20 to 40% too narrow, by our tests, and can be under half the real one."]}, "run_times": {"this_property": ["Our DFT code, r²SCAN single point with density of states, 2 runs (12 atoms, 144 k-points, 847-point k-mesh for the density of states): 18 to 19 s each on 16 vCPUs (AMD EPYC).", "Of these, the runs added for the analysis of the shells (methods run: r²SCAN) used 4.8 vCPU-minutes.", "Of these, the runs added for the analysis of the band edges (methods run: r²SCAN) used 5.1 vCPU-minutes.", "A calculation may also rest on runs that weren't added for it."]}}